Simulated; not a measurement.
{"formula": "HgNi2F6", "space_group": "P-31m", "property": "relaxed structure and formation energy", "method": {"name": "r²SCAN+U (U = 2.4 eV on Ni)", "program": "dft", "known_error": "On oxides and halides with a U in our tests, it missed measured formation enthalpies by 0.03 eV per atom and volumes by 1% on average. Its competing phases and elements may have used any of our builds. Put on one zero, their energies agreed within 0.13 meV per atom in nine of ten, but about one magnetic run in fifty ended in another state."}, "notes": ["A learned potential took the relaxation's first steps, and DFT finished it. No distortion of lower symmetry was looked for, except any that an order of spins or orbitals brings, so the crystal may be unstable against one.", "The values with spin–orbit coupling rest on a further run, with no atom moved and the spins started along c. All the others leave it out.", "The hull is built from a list of measured and predicted phases of these elements, in the same method. Most of those were relaxed by a learned potential and then loosely by DFT, which in a few left the potential's cell as it was.", "The energies of the metals with a U, and of O₂, F₂ and Cl₂, each have a shift that is fitted to measured formation enthalpies.", "In our tests on fluorides of Cr and Co, the method favoured the metal's higher valence by about 0.2 eV per metal atom, which bears on the energy above the hull.", "The formation energy is relative to solid Hg, Ni's fitted energy and F₂'s fitted energy.", "Our list of phases has no other structure of this formula, so none was compared.", "In our tests on five chlorides and bromides, the gap in r²SCAN with a U was up to 1.5 eV too narrow. We have tested no fluoride, whose gap may be several eV too narrow.", "r²SCAN+U can choose the wrong magnetic order, or give one to a crystal that really has none."], "values": {"formation_energy_eV_per_atom": -2.06, "energy_above_hull_meV_per_atom": 22, "band_gap_eV": 2.54, "gap_is_direct": false, "least_direct_gap_eV": 2.71, "density_g_per_cm3": 6.17, "volume_Å3_per_atom": 12.92, "magnetic_order": "antiferromagnetic", "kind_of_order_is_decided_in_this_method": true, "net_moment_μB_per_formula_unit": 0.0, "formation_energy_with_spin_orbit_eV_per_atom": -2.051, "band_gap_with_spin_orbit_eV": 2.5, "dimensions_of_bonding": 3, "is_polar": false, "nearest_neighbours_Å": {"Ni–F": 2.0, "Hg–F": 2.32}, "neighbours": {"Hg": "6 F at 2.32 Å [HgF₆ octahedron]", "Ni": "6 F at 2.00 Å [NiF₆ octahedron, angles 82 to 93°]", "F": "2 Ni at 2.00 Å (98° apart) and 1 Hg at 2.32 Å"}, "shortest_distances_of_other_pairs_Å": {"Ni–Ni": 3.02, "Hg–Ni": 3.89}, "lowest_mixture_of_other_formulas": [{"formula": "NiF2", "space_group": "P4_2/mnm", "share_of_atoms": 0.667, "formation_energy_eV_per_atom": -2.309, "structure_is_from": "the Materials Project"}, {"formula": "HgF2", "space_group": "Fm-3m", "share_of_atoms": 0.333, "formation_energy_eV_per_atom": -1.628, "structure_is_from": "the Materials Project"}], "energy_above_that_mixture_meV_per_atom": 22}, "structure": {"cell": {"a": 5.237, "c": 4.895}, "sites": [["Hg", "1a", 0, 0, 0], ["Ni", "2d", "1/3", "2/3", 0.5], ["F", "6k", 0.3583, 0, 0.2782]], "relaxed_in": "r²SCAN+U (U = 2.4 eV on Ni)", "before_relaxation": {"source": "a calculated one from the Alexandria database", "space_group": "P-31m", "cell": {"a": 5.318, "c": 4.921}, "sites": [["Hg", "1a", 0, 0, 0], ["Ni", "2d", "1/3", "2/3", 0.5], ["F", "6k", 0.3593, 0, 0.2785]]}}, "notes_on_the_results": {"notes": ["Through its 6 F, Hg shares corners with 12 Ni. Through its 6 F, Ni shares edges with 3 Ni, and corners with 6 Hg.", "The relaxed crystal is itself among the listed phases, one from Alexandria.", "Occupations of the d shells' natural orbitals, out of 1 for each spin, with U = 2.4 eV on Ni: Ni, majority 1.00 × 5 and minority 1.00 × 3, 0.10 × 2.", "The band gap is indirect, from a point near k = (0, 0, 0.3) to Γ. The least direct gap lies at a point near k = (0, 0, 0.04). Here k is in the reciprocal axes of the conventional cell."]}, "run_times": {"relaxation_and_ground_state": ["The learned potential PET-OMat, first guess at the structure, which DFT may not use (9 atoms): 7 s on 4 vCPUs (AMD EPYC).", "r²SCAN+U single point, 13 runs: from 6 s (9 atoms, 96 k-points, light settings) to 43 s (9 atoms, 392 k-points, spin-polarised) on 4 vCPUs (Intel Xeon), summing to 3.6 min.", "r²SCAN+U relaxation (9 atoms, 96 k-points, spin-polarised, 5 steps): 22 s on 4 vCPUs (Intel Xeon).", "r²SCAN+U single point with band energies (9 atoms, 392 k-points, bands at 82 k-points, spin-polarised): 16 s on 16 vCPUs (Intel Xeon).", "r²SCAN+U single point with band energies, 3 runs (9 atoms, spin-polarised): from 17 s (4×4×4 k-mesh, bands at 12 k-points) to 39 s (392 k-points, bands at 6 k-points) on 4 vCPUs (Intel Xeon), summing to 86 s.", "r²SCAN+U+SOC single point with band energies (9 atoms, 4×4×4 k-mesh, bands at 12 k-points): 33 s on 4 vCPUs (Intel Xeon).", "Together these used 29 vCPU-minutes."]}}